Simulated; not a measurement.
{"formula": "Ag3TeS", "space_group": "R-3", "property": "orbital make-up of the electronic states", "method": {"name": "r²SCAN, with Löwdin's projections of the states", "program": "our DFT code", "known_error": "In our tests on 61 crystals, our DFT code and VASP agreed within 0.05 eV on a centre and 1 point on a share nine times in ten, but another choice of orbitals often changes a share by 10 to 60% of itself, and typically moves a centre by 0.1 eV, or by 0.3 for an early metal's d and 0.7 for a metal's p."}, "notes": ["Our DFT code projects the states on free atoms' orbitals, made orthogonal by Löwdin's method, and our own script averages over energy, so counts and shares are approximate.", "A shell's centre is the mean energy of the middle 80% of its filled states, over all its element's atoms, and its marks are the means around their 10% and 90% points. Its count includes its share of the bonds, so a formally empty shell has one too.", "Energies are from the Fermi level, and states are counted down to −12 eV, or −17 for Te 5s, Te 5p and S 3p. A shell may have gaps between its marks, so its centre is a mean and needn't be a level. Weight in a distant band can pull a mark far out, and the centre too.", "Densities of states are of both spins, and are converged to about 5%, except beside narrow peaks and in dips. Those at the Fermi level are averaged over about 0.1 eV, so beside a steep edge they take in its tail.", "The rest of the states lies in shells that aren't named, such as most elements' outer s, or in no orbital, as between the atoms. Most metals' empty p shells aren't projected on, so their neighbours' counts and shares take in part of that weight.", "These states are calculated without spin–orbit coupling, which would split Te 5p."], "caution": "The crystal's structure or ground state is in some doubt; see the notes after the results.", "structure": {"cell": {"a": 6.783, "c": 16.428}, "sites": [["Ag", "18f", 0.0307, 0.254, 0.0723], ["Te", "6c", 0, 0, 0.231], ["S", "6c", 0, 0, 0.4365]], "relaxed_in": "r²SCAN", "starting_structure": "a calculated one from the Alexandria database"}, "values": {"filled_shells": {"Ag 4d": {"electrons_per_atom": 9.8, "centre_eV": -3.97, "lower_mark_eV": -5.1, "upper_mark_eV": -2.7}, "Te 5s": {"electrons_per_atom": 1.9, "centre_eV": -11.0, "lower_mark_eV": -11.4, "upper_mark_eV": -7.0}, "Te 5p": {"electrons_per_atom": 4.6, "centre_eV": -2.32, "lower_mark_eV": -5.1, "upper_mark_eV": -0.3}, "S 3p": {"electrons_per_atom": 4.5, "centre_eV": -3.62, "lower_mark_eV": -6.7, "upper_mark_eV": -0.5}}, "states_at_the_fermi_level_per_eV_per_atom": 0.55, "mean_states_per_eV_per_atom_in_ranges_from_the_fermi_level": {"−1.5 to 0 eV": 0.63, "−0.3 to 0 eV": 0.79, "0 to 0.3 eV": 0.31, "0 to 1.5 eV": 0.13}, "shares_at_the_fermi_level_percent": {"Te 5p": 43, "S 3p": 29, "Ag 4d": 18, "Te 5s": 1, "the rest": 9}, "states_at_the_fermi_level_per_eV_per_atom_of_its_element": {"Ag 4d": 0.16, "Te 5s": 0.015, "Te 5p": 1.18, "S 3p": 0.8}}, "ground_state": {"method": "r²SCAN", "program": "our DFT code", "energy_above_hull_meV_per_atom": 100, "magnetic_order": "none"}, "notes_on_the_results": {"notes": ["Within 1.5 eV of the Fermi level the density of states, per eV and atom and averaged over about 0.1 eV, is highest (0.78) at −0.25 eV. It stays above half of that from −2.23 to +0.08 eV, which reaches beyond those 1.5 eV. Within 1.5 eV of the Fermi level it is lowest (0.000) at the upper end of that range.", "The remaining notes are on the crystal's structure and ground state.", "Another structure of this formula, one from Alexandria in space group P-1, lies 40 meV per atom below the crystal."]}, "run_times": {"this_property": ["Our DFT code, r²SCAN single point with density of states (10 atoms, 7×7×7 k-mesh, 12×12×12 k-mesh for the density of states): 45 s on 16 vCPUs (Intel Xeon)."]}}